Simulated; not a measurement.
{"film": "ZrSi2", "face": "ZrSi₂(021)", "precursor": "Zr(CH3O)(MeCp)2(CH3)", "co_reactants": ["SiH4"], "abbreviations": {"MeCpH": "1-methylcyclopentadiene, C6H8", "MeCp": "methylcyclopentadienyl, C6H7"}, "about": "A calculated cycle of thermal atomic layer deposition (ALD), in growth on one face of the film itself, so it says nothing of nucleation on another material. Its values are calculated, and use a measurement only where they say so. The precursor and the process may never have been tried, and volatility wasn't calculated. * marks an adsorbed species, (g) a gas and (s) a solid. Formulas show which atoms are joined, and no multiple bonds.", "caveat": "In rev-vdW-DF2's tests of this slab with Cl, CO and an adatom, a finer k-mesh than the energies' moved an energy of adsorption by up to 0.02 eV (1.3%), a wider cell (where the site was the same) by 0.03 eV (2.3%), and more held layers by 0.10 eV (7.1%), where the percentages are of those energies' mean size. By rev-vdW-DF2's static energies this ending would take up more Si even at the film's Si-poor limit, so a lone fragment here binds to a face that would probably be partly covered.", "series": ["Thermal ALD on ZrSi₂(021) with SiH4, in which the metal's precursor changes", "Thermal ALD on ZrSi₂(021) from Zr(CH3O)(MeCp)2(CH3), in which the co-reactant changes", "Thermal ALD from Zr(CH3O)(MeCp)2(CH3) and SiH4, in which the film or its face changes"], "conditions": "Zr(CH3O)(MeCp)2(CH3) at 10 Pa for 2 s, then SiH4 at 100 Pa for 10 s, each followed by 5 s in vacuum.", "method": {"slab": "The slab was cut from the crystal at rev-vdW-DF2's lattice (a = 3.698, b = 14.789, c = 3.674 Å), and is 8.9 Å thick, with its lowest 56% of atoms held and Si outermost. In rev-vdW-DF2 it had the lowest surface energy, by only 2.8%, of 36 endings of 9 low-index faces that aren't polar, each in its smallest cell, at chemical potentials midway between those of the film's equilibria with its two neighbouring solids.", "dft": "Plane-wave PAW DFT in our DFT code. Each adsorbed fragment and each step was calculated alone on a slab about 11 to 14 Å wide. Learned potentials proposed poses and paths, and rev-vdW-DF2 gave the structures and the adsorbates' harmonic vibrations. r²SCAN+rVV10, optB88-vdW and RPBE are single points on those. optB88-vdW is close kin to rev-vdW-DF2, so their agreement shows little. RPBE has no dispersion, and can leave a molecule unbound on those structures, which acts as a false barrier to its landing, so its kinetics means little for bulky precursors.", "network": "The steps were listed by rule: the loss of each ligand, the scissions of small fragments, chosen transfers of H and of ligands, and the ways to volatile products. A step outside that list may be faster. A metal complex or silane that any of our cycles doses is taken only in the pose in which it lands, even where a step makes it on the face. Some have a form that is lower by 0.2 to about 2 eV, so such a step can be far too slow. A larger ligand breaks down only by the one or two routes that a rough search with the learned potential PET-MAD found easiest, and takes H in one order. That choice matters: for one Ru precursor, adding other cycles' carbon fragments cut the growth 7 to 600 times, and the precursor's own deposition thousands of times.", "rates": "Harmonic transition-state theory, on the adsorbates' own modes less a saddle's lowest, with those under 50 cm⁻¹ raised to that, and ideal gases with their full entropy. There's no tunnelling, and equivalent paths count once. Diffusion and a molecule's landing in its adsorbed state are assumed to have no barrier. An atom joins or leaves a solid, with no barrier, as a bare adatom. On a flat face a lone one usually lies well above the solid, so the last ligand may leave more easily at a real step or island. A metal atom can also do so with one of the face's O, as at a kink, and in a further run with one halogen. Either can give etching, which may or may not be real. Where DFT's layers of a compound film's own elements, or of Al or Zn, gather into islands, atoms also pass straight between those and the solids, which can speed etching as well as growth, though a step's values are a lone adatom's. Other atoms first have to leave theirs.", "simulation": "Our own mean-field rate equations, with 15 sites a nm² and nothing fitted to measurements, ran from the clean face for up to 100 cycles. Residues can go on building up for thousands, so even a growth that isn't marked as still changing may later fall, or stop. By-products never return, one with a metal, Si or B but no C or H leaves no faster than its vapour pressure in that functional allows (where it isn't also a reactant, and the calculated solids and 100 Pa of O2 can make it up; RPBE's is often many powers of ten above the others', and can give false etching), and the face keeps its structure. In a cycle, residues stay on top and block the face, and a solid that their chemical potentials favour is only noted. The precursor was also run by itself, on the steps that all its cycles on this face share, and once more with its metal's carbides, nitrides, oxides and phosphides free to grow and one atomic layer of the film within reach. Any carbon of its own can also become graphite, with no barrier, in a third such run, and in no other. In those three its own O, and its N except on a nitride, are crowded as its other fragments are. No other solid has a surface of its own, so the model can miss the growth of an oxide that ends a real window. The cycles ended sooner only where they repeated exactly, or were very slow to integrate. Any others are marked as still changing if their deposit varied by over 5% plus 0.005 atoms a nm² in the last 30, unless they swing. A swing's mean can depend on the time steps. The metal and each calculated compound of the film's two elements can grow, with no barrier to nucleation or to mixing, though a bare metal atom reaches a compound only through its pure solid, and one atomic layer of the earlier film can react in each cycle, or in the whole of a reactant's run by itself. Many windows rest on that depth. Si or B that nothing takes up stays adsorbed, so its dose limits itself by assumption. Bare foreign adatoms that are under 1e-20 a site name no solid, unless the face also holds islands of them, or bare carbon chains.", "crowding": "A fragment's binding weakens as in DFT's layers of it, or of one with the same two or more atoms other than H, and steeply beyond the densest, which a small cell can make too sharp for a large ligand. Any other, and NH3, is raised by the layer's spreading pressure times its van der Waals footprint, and if it's volatile by at most its binding. Any attraction in DFT's layers is left out, unless single atoms gather into islands. A gas with a calculated vapour pressure counts as volatile above 1e-4 Pa, a sharp switch that can itself start or stop the growth. Only this cycle's own layers lend their curves, so another cycle on this face may crowd the same fragment differently. A molecule that may lie on top of the layer takes almost no room, so one that evaporates slowly can pile up past a layer. A metal complex's saddle is raised as its reactants are, and any other by the mean of its two sides. There are no hydrogen bonds between unlike species, so NH3 and H2O are hindered too much. In 5678 of our rev-vdW-DF2 calculations of a fragment or a saddle in a layer of another, made after this rule was chosen, the mean rise was 0.52 eV, and 0.80 eV by this rule, whose mean error was 0.50 eV (77% of the rises' mean size). 40% of those layers were of O, CO, Cl or F, and 75% on pure metals. A full layer can jam, since a step's products need their whole size in it, which can give a false lack of growth. Growth can be very sensitive to those sizes: making one residue 7% smaller cut one cycle's a hundredfold, and giving fragments that differ only in H their own sizes, in place of one, moved some onsets by over 200 K, in several functionals alike. The model also assumes that H crowds only H, that bare metal atoms crowd only each other, that a co-reactant's own O, N, halogen, Si, B, Al or Zn species crowd only each other (but for O beside a halide or oxide precursor), and that all the rest crowd each other. In DFT's layers those groups do crowd each other. The assumption stands in for a real layer's defects and for reactions on top of it, so the groups' amounts can add up to more than a real face holds. One further run has a single group. Where a layer was calculated in two cells, and its lone fragment binds more strongly in the wider one than in the narrower, that gain is left out, as is any smaller repulsion."}, "checks_against_measurements": ["This model missed our pass mark against published processes (70% of each outcome right, and temperatures within 50 K, better than guessing their median and 75% in order). So did an earlier version, whose cases guided its changes. It ran at its own doses, on flat faces, and is fitted to no case, but wasn't built blind to any. Growth counted, self-limited or not, at any temperature that the paper tried, unless one foreign solid stayed favoured. The figures are rev-vdW-DF2's. Its new cases are too few for a pass. Of 6 processes that grew the metal, it grew it in 3, but all of those are just old cases with one more dose. In 6 that grew an oxide or a nitride, it grew no metal, but nothing else either. For 7 precursors, its temperatures of decomposition were a mean 219 K from the published ones (42% of the absolute temperature; +162 K with its sign), or 120 K (23%; +40 K) if their carbon can become graphite, against 85 K for guessing their median. Many of the published ones are only upper bounds, and one is disputed. On the old cases, which are no test of the changes, it grew the metal in 19 of the 24 that did (RPBE in 4, and rev-vdW-DF2 in 2 if every adsorbate crowds every other), and wrongly in 3 of the 11 that didn't. It was off by 78 K (16%; +58 K) in 18 lowest reported temperatures of growth, against 47 K for guessing, and by 267 K (50%; +255 K) in 8 of decomposition, or 126 K (24%; +37 K) with graphite, against 86 K. Temperatures outside 50 to 650 °C count as those ends, and without graphite 9 of the 15 precursors didn't decompose below 650 °C. Most of the processes that grew the metal burn the ligands of Ru, Rh or Ir, and none confirms the model's growth from a chloride, or of a silicide or an aluminide.", "The model also missed our pass mark on published processes for Co, Cu, Ni, Pt, W and four nitrides, with no silicide or aluminide among them. They were listed beforehand, but the model was then changed after runs on closely related cycles, and a few weren't calculated. In rev-vdW-DF2 it grew the metal in 13 of 15 that did (7 if every adsorbate crowds every other, and 4 in RPBE), though two of those were only a Cu precursor's own decomposition. The count stayed at 13 until more of nitrogen's steps were added, which made it 14, but that came after these results had been seen, so the gain is no test. It grew the metal in just 2 of 12 more that had been set aside as poorer tests. It grew a conducting nitride in 2 of 10 that did, and only from 450 °C. Of 28 that gave an oxide, another nitride or nothing, it wrongly grew the conductor in 11 (4 with that crowding), and nothing in 14. With O₂ or O₃ as the only co-reactant, all 12 processes of Co, Cu, Ni and W really gave oxides, but it gave the metal in 7. It was off by a mean 122 K (23% of the absolute temperature; +89 K with its sign) in 11 lowest reported temperatures of growth, most of all on the nitrides, against 79 K for guessing their median. In 11 temperatures of decomposition, many only bounds and none on Cu or Ni, it was off by 264 K (51%; +264 K), or 135 K (26%; +84 K) with graphite, against 66 K. Those figures count as 650 °C the 2 that didn't grow below that, and the 7 that didn't decompose (1 with graphite).", "Against the tabulated enthalpies of 26 whole reactions of 12 precursors (halides, carbonyls and RuO₄), for each molecule of precursor, the mean absolute error was 1.57 eV (47% of the mean size) in rev-vdW-DF2, 1.59 (47%) in r²SCAN+rVV10, 1.94 (57%) in optB88-vdW and 1.76 (52%) in RPBE. Every one was too far uphill in every method, so the methods' spread doesn't show this error. VASP repeated three of them in all but RPBE, and was a further 0.05 to 0.36 eV uphill (2% to 13% of the error). In rev-vdW-DF2, 93 differences between them of over 0.3 eV (5.1 on average) were 15% off, and 95% had the right sign. So rev-vdW-DF2 missed our pass mark (0.5 eV and 15%). For 3 that burn two precursors' ligands, the mean absolute error was 5.53 eV (8.9% of the mean size) in rev-vdW-DF2, 4.46 (7.1%) in r²SCAN+rVV10, 5.67 (9.1%) in optB88-vdW and 4.88 (7.8%) in RPBE. So rev-vdW-DF2 missed our pass mark (the same).", "Against 15 barriers of small molecules on Ru, Rh, Ir and NiAl, derived from measurements (three are those of functionals that match molecular beams, one of them RPBE), the mean absolute error was 0.41 eV (46% of the mean size) in rev-vdW-DF2, 0.50 (55%) in r²SCAN+rVV10, 0.35 (39%) in optB88-vdW and 0.16 (18%) in RPBE. On average rev-vdW-DF2 put the 7 from the gas 0.56 eV (77%) too low, the 5 splittings on the surface 0.29 eV (31%) too low and the 3 recombinations 0.28 eV (22%) too high. In rev-vdW-DF2, 29 differences between them of over 0.2 eV (0.87 on average) were 58% off, and 86% had the right sign. So rev-vdW-DF2 missed our pass mark (0.2 eV and 25%, with differences under 50% off and 85% right in sign). RPBE met it. Trends between faces are barely tested. No measured case had a halogen, a precursor or a large ligand, or was on Mo or a silicide.", "Against 9 binding energies of H, O and small molecules on Ru, Rh and Ir, derived from measurements, the mean absolute error was 0.33 eV (29% of the mean size) in rev-vdW-DF2, 0.49 (43%) in r²SCAN+rVV10, 0.33 (29%) in optB88-vdW and 0.29 (25%) in RPBE. In rev-vdW-DF2, all of them were too strong. RPBE's error is mostly that of NH₃ and two alkanes, which it binds too weakly or not at all. In rev-vdW-DF2, 7 differences between them of over 0.2 eV (0.61 on average) were 25% off, and 100% had the right sign. So rev-vdW-DF2 missed our pass mark (0.2 eV and 25%, with differences under 50% off and 85% right in sign). Trends between faces are barely tested. No measured case had a halogen, a precursor or a large ligand, or was on Mo or a compound."], "this_network": {"fragments": 93, "steps": {"with a saddle": 131, "with no saddle on their lowest proposed path": 3, "with an estimated top": 8, "left out for want of a value": 1}, "layers": 15, "left_out": ["Zr(MeCp)* → Zr* + (MeCp)*"]}, "how_steps_are_given": "Each functional's list is the reaction energy and the barrier (electronic, in eV), and log10 of the rate constant per second at 200, 300 and 400 °C. All are for the bare face, and count from reactants that lie apart, so crowding changes them. A rate is the constant times each reactant's coverage, and a landing's is for one site at its dose's pressure. The bonds and the prefactor are rev-vdW-DF2's, and the prefactor goes with the electronic barrier at 300 °C. The lists of fastest steps rank only scissions, chosen transfers and desorption, and not additions or most other reverse steps, which may be faster.", "cycle": {"simulation": "rev-vdW-DF2's at 400 °C", "outcome": "no growth of ZrSi2, with solid SiC favoured", "route": "A closed route for one unit of film, which doesn't run at any useful rate. It's pieced together from the commonest steps in any of that simulation's cycles, with a preference for taking up a co-reactant and for ordinary by-products.", "net": {"reaction": "Zr(CH3O)(MeCp)2(CH3)(g) + 2 SiH4(g) → ZrSi2(s) + MeCpH(g) + cyclo[C(CH2)CHCHCHCH](g) + 1/2 C2H4(g) + HCHO(g) + 5 H2(g)", "electronic energy, and free energy at 200, 300 and 400 °C with each gas at 1 bar, in eV": {"rev-vdW-DF2": [4.2, 0.32, -0.37, -1.08], "r²SCAN+rVV10": [4.95, 1.07, 0.38, -0.33], "optB88-vdW": [4.59, 0.71, 0.01, -0.69], "RPBE": [3.7, -0.18, -1.58]}}, "doses": [{"dose": "Zr(CH3O)(MeCp)2(CH3)", "sum": "Zr(CH3O)(MeCp)2(CH3)(g) + 2 Si* → ZrSi2(s) + MeCpH(g) + cyclo[C(CH2)CHCHCHCH](g) + 1/2 C2H4(g) + HCHO(g) + H2(g)", "steps": [{"step": "Zr(CH3O)(MeCp)2(CH3)(g) → Zr(CH3O)(MeCp)2(CH3)*", "rev-vdW-DF2": [-1.42, 0.0, 3.7, 3.6, 3.6], "r²SCAN+rVV10": [-1.62, 0.0, 3.7, 3.6, 3.6], "optB88-vdW": [-1.5, 0.0, 3.7, 3.6, 3.6], "RPBE": [0.06, 0.06, -4.2, -3.9, -3.6]}, {"step": "Zr(CH3O)(MeCp)2(CH3)* → Zr(CH3O)(MeCp)2* + CH3*", "note": "Its top isn't a converged saddle, but is held where a learned potential's was.", "rev-vdW-DF2": [-1.16, 0.29, 10.9, 11.4, 11.8], "r²SCAN+rVV10": [-1.2, 0.37, 10.1, 10.7, 11.2], "optB88-vdW": [-1.1, 0.25, 11.3, 11.8, 12.1], "RPBE": [-0.54, 0.01, 13.0, 13.1, 13.1], "log10_prefactor": 14.0}, {"step": "Zr(CH3O)(MeCp)2* → Zr(CH3O)(MeCp)* + (MeCp)*", "rev-vdW-DF2": [-0.62, 1.13, 1.7, 3.7, 5.1], "r²SCAN+rVV10": [-0.62, 1.19, 1.1, 3.2, 4.6], "optB88-vdW": [-0.52, 1.13, 1.7, 3.7, 5.1], "RPBE": [-0.44, 1.3, -0.1, 2.2, 3.8], "bonds_at_the_saddle": "Zr–C 2.61 Å", "log10_prefactor": 13.6}, {"step": "Zr(CH3O)(MeCp)* → Zr(MeCp)* + CH3O*", "rev-vdW-DF2": [-0.3, 0.69, 5.9, 7.2, 8.1], "r²SCAN+rVV10": [-0.36, 0.7, 5.8, 7.1, 8.0], "optB88-vdW": [-0.28, 0.69, 6.0, 7.2, 8.1], "RPBE": [-0.42, 0.45, 8.6, 9.4, 10.0], "bonds_at_the_saddle": "Zr–O 2.96 Å", "log10_prefactor": 13.3}, {"step": "Zr(MeCp)* → Zr(cyclo[C(CH2)CHCHCHCH])* + H*", "rev-vdW-DF2": [-0.11, 1.21, 1.3, 3.3, 4.7], "r²SCAN+rVV10": [-0.2, 1.31, 0.3, 2.4, 3.9], "optB88-vdW": [-0.06, 1.27, 0.7, 2.8, 4.3], "RPBE": [0.04, 1.4, -0.8, 1.6, 3.2], "bonds_at_the_saddle": "C–H 1.86 Å", "log10_prefactor": 13.9}, {"step": "Zr(cyclo[C(CH2)CHCHCHCH])* → Zr* + cyclo[C(CH2)CHCHCHCH]*", "rev-vdW-DF2": [1.51, 2.4, -11.8, -7.5, -4.4], "r²SCAN+rVV10": [1.54, 2.57, -13.7, -9.0, -5.7], "optB88-vdW": [1.56, 2.4, -11.9, -7.5, -4.4], "RPBE": [1.79, 2.68, -14.8, -9.9, -6.5], "bonds_at_the_saddle": "Zr–C 2.87 Å", "log10_prefactor": 13.6}, {"step": "cyclo[C(CH2)CHCHCHCH]* → cyclo[C(CH2)CHCHCHCH](g)", "rev-vdW-DF2": [2.32, 2.32, -6.4, -2.2, 0.8], "r²SCAN+rVV10": [2.6, 2.6, -9.3, -4.6, -1.3], "optB88-vdW": [2.25, 2.25, -5.7, -1.6, 1.3], "RPBE": [1.07, 1.07, 6.9, 8.8, 10.1], "log10_prefactor": 18.2}, {"step": "CH3O* → HCHO* + H*", "rev-vdW-DF2": [0.39, 1.63, -3.5, -0.8, 1.1], "r²SCAN+rVV10": [0.4, 1.74, -4.7, -1.7, 0.3], "optB88-vdW": [0.4, 1.7, -4.3, -1.4, 0.6], "RPBE": [0.45, 1.81, -5.4, -2.3, -0.2], "bonds_at_the_saddle": "C–H 1.76 Å", "log10_prefactor": 13.5}, {"step": "HCHO* → HCHO(g)", "rev-vdW-DF2": [1.9, 1.9, -2.2, 1.1, 3.4], "r²SCAN+rVV10": [2.05, 2.05, -3.8, -0.2, 2.3], "optB88-vdW": [1.92, 1.92, -2.5, 0.9, 3.3], "RPBE": [1.25, 1.25, 4.7, 6.8, 8.3], "log10_prefactor": 17.8}, {"step": "CH3* → CH2* + H*", "rev-vdW-DF2": [0.31, 1.05, 3.0, 4.7, 5.9], "r²SCAN+rVV10": [0.3, 1.15, 2.0, 3.9, 5.2], "optB88-vdW": [0.3, 1.08, 2.7, 4.5, 5.7], "RPBE": [0.39, 1.14, 2.1, 4.0, 5.3], "bonds_at_the_saddle": "C–H 1.79 Å", "log10_prefactor": 14.0}, {"step": "(MeCp)* + H* → MeCpH*", "rev-vdW-DF2": [0.14, 0.91, 3.7, 5.3, 6.4], "r²SCAN+rVV10": [0.12, 0.97, 3.1, 4.8, 6.0], "optB88-vdW": [0.18, 0.97, 3.1, 4.8, 6.0], "RPBE": [0.29, 0.93, 3.5, 5.1, 6.3], "bonds_at_the_saddle": "C–H 1.46 Å", "log10_prefactor": 13.3}, {"step": "MeCpH* → MeCpH(g)", "rev-vdW-DF2": [1.5, 1.5, 3.3, 6.0, 7.8], "r²SCAN+rVV10": [1.71, 1.71, 1.1, 4.1, 6.2], "optB88-vdW": [1.47, 1.47, 3.7, 6.3, 8.1], "RPBE": [0.06, 0.06, 13.0, 13.1, 13.1], "log10_prefactor": 19.2}, {"step": "2 CH2* → C2H4*", "times": "1/2", "rev-vdW-DF2": [0.09, 0.79, 3.7, 5.2, 6.3], "r²SCAN+rVV10": [0.14, 0.91, 2.4, 4.1, 5.3], "optB88-vdW": [0.16, 0.86, 2.9, 4.5, 5.7], "RPBE": [0.08, 0.9, 2.5, 4.2, 5.4], "bonds_at_the_saddle": "C–C 2.06 Å", "log10_prefactor": 12.1}, {"step": "C2H4* → C2H4(g)", "times": "1/2", "rev-vdW-DF2": [1.25, 1.25, 4.0, 6.3, 7.8], "r²SCAN+rVV10": [1.45, 1.45, 1.9, 4.5, 6.3], "optB88-vdW": [1.18, 1.18, 4.9, 7.0, 8.4], "RPBE": [0.53, 0.53, 11.8, 12.7, 13.1], "log10_prefactor": 17.3}, {"step": "2 H* → H2*", "rev-vdW-DF2": [0.97, 1.3, 0.1, 2.5, 4.1], "r²SCAN+rVV10": [1.15, 1.46, -1.6, 1.0, 2.9], "optB88-vdW": [0.96, 1.33, -0.2, 2.1, 3.8], "RPBE": [0.93, 1.29, 0.2, 2.5, 4.1], "bonds_at_the_saddle": "H–H 1.20 Å", "log10_prefactor": 13.8}, {"step": "H2* → H2(g)", "rev-vdW-DF2": [0.14, 0.14, 13.0, 13.1, 13.1], "r²SCAN+rVV10": [0.17, 0.17, 13.0, 13.1, 13.1], "optB88-vdW": [0.11, 0.11, 13.0, 13.1, 13.1], "RPBE": [-0.06, 0.0, 13.0, 13.1, 13.1], "log10_prefactor": 14.3}, {"step": "Zr* → Zr(s)", "reaction_energy_eV": {"rev-vdW-DF2": 0.42, "r²SCAN+rVV10": 0.54, "optB88-vdW": 0.37, "RPBE": 0.44}}, {"step": "1/2 Zr(s) + Si* → 1/2 ZrSi2(s)", "times": "2", "reaction_energy_eV": {"rev-vdW-DF2": -0.78, "r²SCAN+rVV10": -0.8, "optB88-vdW": -0.73, "RPBE": -0.72}}]}, {"dose": "SiH4", "sum": "2 SiH4(g) → 4 H2(g) + 2 Si*", "steps": [{"step": "SiH4(g) → SiH4*", "times": "2", "rev-vdW-DF2": [-0.35, 0.0, 5.2, 5.1, 5.1], "r²SCAN+rVV10": [-0.35, 0.0, 5.2, 5.1, 5.1], "optB88-vdW": [-0.36, 0.0, 5.2, 5.1, 5.1], "RPBE": [0.14, 0.14, 1.3, 1.8, 2.1]}, {"step": "SiH4* → SiH3* + H*", "times": "2", "note": "Its top is the highest of several saddles.", "rev-vdW-DF2": [-1.35, 0.17, 10.3, 10.5, 10.7], "r²SCAN+rVV10": [-1.55, 0.19, 10.1, 10.4, 10.6], "optB88-vdW": [-1.26, 0.22, 9.7, 10.1, 10.3], "RPBE": [-1.23, 0.27, 9.3, 9.7, 10.0], "bonds_at_the_saddle": "Si–H 1.54 Å", "log10_prefactor": 12.0}, {"step": "SiH3* → SiH2* + H*", "times": "2", "rev-vdW-DF2": [-0.27, 0.48, 8.3, 9.1, 9.6], "r²SCAN+rVV10": [-0.37, 0.5, 8.2, 9.0, 9.5], "optB88-vdW": [-0.17, 0.59, 7.2, 8.2, 8.8], "RPBE": [-0.21, 0.56, 7.5, 8.4, 9.1], "bonds_at_the_saddle": "Si–H 2.18 Å", "log10_prefactor": 13.3}, {"step": "SiH2* → SiH* + H*", "times": "2", "rev-vdW-DF2": [-0.47, 0.27, 10.9, 11.3, 11.6], "r²SCAN+rVV10": [-0.57, 0.28, 10.8, 11.3, 11.6], "optB88-vdW": [-0.46, 0.3, 10.6, 11.1, 11.4], "RPBE": [-0.48, 0.26, 11.0, 11.4, 11.7], "bonds_at_the_saddle": "Si–H 2.05 Å", "log10_prefactor": 13.7}, {"step": "SiH* → Si* + H*", "times": "2", "rev-vdW-DF2": [-0.23, 0.49, 8.5, 9.3, 9.8], "r²SCAN+rVV10": [-0.21, 0.64, 6.9, 7.9, 8.7], "optB88-vdW": [-0.22, 0.51, 8.2, 9.1, 9.7], "RPBE": [-0.18, 0.52, 8.1, 8.9, 9.6], "bonds_at_the_saddle": "Si–H 2.09 Å", "log10_prefactor": 13.6}, {"step": "2 H* → H2*", "times": "4", "values": "as above"}, {"step": "H2* → H2(g)", "times": "4", "values": "as above"}]}]}, "competing_reactions": {"fastest_steps_of_each_reactant_and_ligand": {"Zr(CH3O)(MeCp)2(CH3)*": [{"step": "Zr(CH3O)(MeCp)2(CH3)* → Zr(CH3O)(MeCp)2* + CH3*", "values": "as above"}, {"step": "Zr(CH3O)(MeCp)2(CH3)* → Zr(CH3O)(MeCp)2(CH2)* + H*", "rev-vdW-DF2": [-0.82, 0.75, 6.5, 7.6, 8.5], "r²SCAN+rVV10": [-0.86, 0.85, 5.4, 6.8, 7.7], "optB88-vdW": [-0.86, 0.77, 6.3, 7.4, 8.3], "RPBE": [-0.5, 1.01, 3.7, 5.3, 6.5], "bonds_at_the_saddle": "C–H 1.57 Å", "log10_prefactor": 14.2}, {"step": "Zr(CH3O)(MeCp)2(CH3)* → Zr(CH3O)(MeCp)2(CH3)(g)", "rev-vdW-DF2": [1.42, 1.42, 5.2, 7.6, 9.3], "r²SCAN+rVV10": [1.62, 1.62, 3.0, 5.8, 7.8], "optB88-vdW": [1.5, 1.5, 4.3, 6.9, 8.7], "RPBE": [-0.06, 0.0, 13.0, 13.1, 13.1], "log10_prefactor": 20.1}], "SiH4*": [{"step": "SiH4* → SiH4(g)", "rev-vdW-DF2": [0.35, 0.35, 11.6, 12.1, 12.4], "r²SCAN+rVV10": [0.35, 0.35, 11.6, 12.1, 12.4], "optB88-vdW": [0.36, 0.36, 11.5, 12.0, 12.3], "RPBE": [-0.14, 0.0, 13.0, 13.1, 13.1], "log10_prefactor": 15.2}, {"step": "SiH4* → SiH3* + H*", "values": "as above"}], "CH3*": [{"step": "CH3* → CH2* + H*", "values": "as above"}, {"step": "CH3* → CH3(g)", "rev-vdW-DF2": [2.82, 2.82, -12.3, -7.3, -3.8], "r²SCAN+rVV10": [2.79, 2.79, -12.0, -7.1, -3.6], "optB88-vdW": [2.76, 2.76, -11.7, -6.8, -3.4], "RPBE": [2.29, 2.29, -6.7, -2.7, 0.1], "log10_prefactor": 17.5}], "(MeCp)*": [{"step": "(MeCp)* → cyclo[C(CH2)CHCHCHCH]* + H*", "rev-vdW-DF2": [-0.42, 1.03, 2.6, 4.3, 5.4], "r²SCAN+rVV10": [-0.56, 1.1, 1.9, 3.7, 5.0], "optB88-vdW": [-0.36, 1.11, 1.9, 3.6, 4.9], "RPBE": [-0.27, 1.31, -0.3, 1.9, 3.4], "bonds_at_the_saddle": "C–H 1.68 Å", "log10_prefactor": 13.3}], "CH3O*": [{"step": "CH3O* → CH3* + O*", "rev-vdW-DF2": [-1.37, 1.55, -2.5, 0.3, 2.2], "r²SCAN+rVV10": [-1.42, 1.79, -5.0, -1.8, 0.4], "optB88-vdW": [-1.4, 1.49, -1.8, 0.8, 2.7], "RPBE": [-1.23, 1.59, -2.9, -0.1, 1.9], "bonds_at_the_saddle": "C–O 2.04 Å", "log10_prefactor": 13.9}, {"step": "CH3O* → HCHO* + H*", "values": "as above"}]}, "the_precursor_alone": {"about": "One dose and purge of the precursor on the clean face at 400 °C, in rev-vdW-DF2's simulation.", "gases_given_off_less_taken_up_per_nm2": {"H2(g)": 5.7, "Zr(CH3O)(MeCp)2(CH3)(g)": -1.3, "MeCpH(g)": 0.52, "cyclo[C(CH2)CHCHCHCH](g)": 0.021, "HCHO(g)": 0.011}, "left_on_each_nm2": {"Si*": 5.0, "Zr(cyclo[C(CH2)CHCHCHCH])*": 1.3, "O*": 1.3, "CCC*": 0.86, "cyclo[C(CH)CCHCHCH]*": 0.54, "cyclo[CCCHCHCH]*": 0.27}, "one_of_its_routes": "Zr(CH3O)(MeCp)2(CH3)(g) → Zr(cyclo[C(CH2)CHCHCHCH])* + MeCpH(g) + 2/3 CCC* + 3 H2(g) + O*", "steps": [{"step": "Zr(CH3O)(MeCp)2(CH3)(g) → Zr(CH3O)(MeCp)2(CH3)*", "values": "as above"}, {"step": "Zr(CH3O)(MeCp)2(CH3)* → Zr(CH3O)(MeCp)2* + CH3*", "values": "as above"}, {"step": "Zr(CH3O)(MeCp)2* → Zr(MeCp)2* + CH3O*", "note": "Its lowest proposed path had no saddle. Any further barrier is the height of a pose on that path over the lowest one.", "rev-vdW-DF2": [-0.6, 3.4, 5.0, 6.1], "r²SCAN+rVV10": [-0.65, 0.95, 2.7, 4.4, 5.6], "optB88-vdW": [-0.52, 0.9, 3.2, 4.8, 6.0], "RPBE": [-0.56, 1.05, 1.6, 3.5, 4.9], "log10_prefactor": 12.8}, {"step": "Zr(MeCp)2* → Zr(MeCp)* + (MeCp)*", "note": "Its top is the highest of several saddles.", "rev-vdW-DF2": [-0.33, 1.17, 1.1, 3.2, 4.7], "r²SCAN+rVV10": [-0.33, 1.22, 0.6, 2.8, 4.3], "optB88-vdW": [-0.28, 1.14, 1.5, 3.5, 5.0], "RPBE": [-0.3, 1.18, 1.0, 3.1, 4.6], "bonds_at_the_saddle": "Zr–C 2.52 Å", "log10_prefactor": 13.5}, {"step": "Zr(MeCp)* → Zr(cyclo[C(CH2)CHCHCHCH])* + H*", "values": "as above"}, {"step": "CH3O* → CH3* + O*", "values": "as above"}, {"step": "CH3* → CH2* + H*", "times": "2", "values": "as above"}, {"step": "CH2* → CH* + H*", "times": "2", "rev-vdW-DF2": [-0.38, 0.76, 6.0, 7.2, 8.0], "r²SCAN+rVV10": [-0.44, 4.7, 6.1, 7.1], "optB88-vdW": [-0.32, 0.83, 5.2, 6.6, 7.5], "RPBE": [-0.29, 4.7, 6.1, 7.1], "bonds_at_the_saddle": "C–H 1.63 Å", "log10_prefactor": 13.9}, {"step": "CH* → C* + H*", "times": "4/3", "rev-vdW-DF2": [0.1, 1.62, -3.0, -0.1, 1.9], "r²SCAN+rVV10": [0.07, 1.73, -4.1, -1.1, 1.0], "optB88-vdW": [0.06, 1.6, -2.8, 0.0, 2.0], "RPBE": [0.19, 1.65, -3.4, -0.5, 1.6], "bonds_at_the_saddle": "C–H 1.68 Å", "log10_prefactor": 14.1}, {"step": "CH* + C* → CHC*", "times": "2/3", "rev-vdW-DF2": [0.7, 1.85, -6.5, -3.1, -0.7], "r²SCAN+rVV10": [0.84, 2.13, -9.5, -5.6, -2.8], "optB88-vdW": [0.69, 1.83, -6.3, -2.9, -0.5], "RPBE": [0.7, 1.91, -7.1, -3.6, -1.1], "bonds_at_the_saddle": "C–C 2.25 Å", "log10_prefactor": 13.2}, {"step": "CHC* → C2* + H*", "times": "2/3", "rev-vdW-DF2": [-0.05, 1.24, 1.3, 3.4, 4.9], "r²SCAN+rVV10": [-0.19, 1.27, 1.0, 3.1, 4.7], "optB88-vdW": [-0.07, 1.27, 1.1, 3.2, 4.7], "RPBE": [0.05, 1.32, 0.4, 2.7, 4.3], "bonds_at_the_saddle": "C–H 1.63 Å", "log10_prefactor": 14.3}, {"step": "(MeCp)* + H* → MeCpH*", "values": "as above"}, {"step": "MeCpH* → MeCpH(g)", "values": "as above"}, {"step": "C2* + C* → CCC*", "times": "2/3", "rev-vdW-DF2": [0.04, 1.43, -2.0, 0.6, 2.4], "r²SCAN+rVV10": [0.2, 1.71, -5.0, -1.9, 0.3], "optB88-vdW": [0.09, 1.43, -2.1, 0.5, 2.4], "RPBE": [-0.04, 1.44, -2.2, 0.5, 2.3], "bonds_at_the_saddle": "C–C 1.91 Å", "log10_prefactor": 13.1}, {"step": "2 H* → H2*", "times": "3", "values": "as above"}, {"step": "H2* → H2(g)", "times": "3", "values": "as above"}]}, "by_thermodynamics": {"about": "Each reactant's most favourable overall reaction by itself or with the film, whatever its rate, among the calculated solids and this network's gases, by rev-vdW-DF2's free energy at 300 °C.", "Zr(CH3O)(MeCp)2(CH3)": {"reaction": "29/2 ZrSi2(s) + Zr(CH3O)(MeCp)2(CH3)(g) → 1/2 ZrO2(s) + 15 ZrSi(s) + 14 SiC(s) + 10 H2(g)", "electronic energy, and free energy at 200, 300 and 400 °C with each gas at 1 bar, in eV": {"rev-vdW-DF2": [-6.92, -12.7, -13.47, -14.23], "r²SCAN+rVV10": [-8.97, -14.75, -15.51, -16.28], "optB88-vdW": [-8.27, -14.05, -14.82, -15.59], "RPBE": [-3.07, -8.85, -9.62, -10.38]}, "agreement": "The functionals agree on the sign at 300 °C, where they differ by up to 5.89 eV, or 44% of its mean size."}, "SiH4": {"reaction": "SiH4(g) → Si(s) + 2 H2(g)", "electronic energy, and free energy at 200, 300 and 400 °C with each gas at 1 bar, in eV": {"rev-vdW-DF2": [-0.24, -0.74, -0.84, -0.94], "r²SCAN+rVV10": [-0.18, -0.69, -0.78], "optB88-vdW": [-0.2, -0.7, -0.8, -0.9], "RPBE": [0.0, -0.51, -0.6, -0.7]}}}, "decomposition_in_the_gas": {"method": "Single points in Gaussian bases in our DFT code, on PBE0-D3(BJ) structures, for the single steps that a search with the learned potential OrbMol-v2 found likeliest. Saddles have transition-state theory's rates, and bonds that break without one a ceiling, from rejoining at every collision. The rates are for 10 Pa of the vapour in 100 Pa of N2, and are forward ones alone, so less is lost where the products rejoin. Surfaces, chains and routes of several steps aren't counted, and can be far faster. Against 5 measured rates of silanes' and aluminium alkyls' eliminations at high pressure, the rates were off by a mean factor of 18.1 in ωB97M-V, 19.8 in PBE0-D3(BJ) and 86.0 in r²SCAN-D4. As free-energy barriers, in ωB97M-V, 8 differences between them of over 0.2 eV (0.68 on average) were 29% off, and 100% had the right sign. So ωB97M-V missed our pass mark (tenfold, with differences under 50% off and 85% right in sign). No transition metal's rate was checked, nor the slowing at low pressure. These rates aren't in the simulation.", "Zr(CH3O)(MeCp)2(CH3)": {"fastest_at_400_°C": "Zr(CH3O)(MeCp)2(CH3) → Zr(HCHO)(MeCp)2 + CH4", "log10 of the calculated channels' forward rate per second at 200, 300 and 400 °C": {"ωB97M-V": [-4.4, -1.5, 0.6], "PBE0-D3(BJ)": [-2.4, 0.2, 2.0], "r²SCAN-D4": [-1.9, 0.6, 2.4], "ωB97M(2)": [-3.8, -0.9, 1.0]}}, "SiH4": {"fastest_at_400_°C": "SiH4 → SiH2 + H2", "doubts": ["This molecule is one of the check's. At 837 °C and high pressure, ωB97M-V's rate for single molecules is 7.4 times too slow."], "log10 of the calculated channels' forward rate per second at 200, 300 and 400 °C": {"ωB97M-V": [-13.9, -9.4, -6.3], "PBE0-D3(BJ)": [-14.8, -10.2, -6.9], "r²SCAN-D4": [-15.2, -10.5, -7.2], "ωB97M(2)": [-14.9, -10.2, -7.0], "CCSD(T)": [-14.4, -9.8, -6.7]}}}}, "simulated_growth": {"about": "Simulated every 25 °C. Growth is the metal's atoms a nm² in the last cycle, and counts from 0.15. It's unlimited, as in chemical vapour deposition, if it's over 30 or if a dose of the precursor by itself still deposits over a quarter as much after 200 to 1,900 s of it, on the shared steps, which lack any traps or routes that this cycle's add. That deposit may then still be changing, by tenfold or more. What one reactant deposits otherwise is named at about that share, and etching is a net loss of the metal. Such rates assume an endless supply of gas. Self-limited growth needn't be saturated, since the cycle may clear the residues that stop a reactant by itself. A window is where growth is self-limited, the metal's share of the deposit is within 9 at.% of the film's, the precursor doesn't go on depositing with its residues, and no foreign solid is named. One is named only if it's favoured at the end of every dose (in unlimited growth, of the precursor's), among the elements and the incomplete set of compounds, nearly all binary, that were calculated. The face also has to hold over one atom a nm² of each of its foreign elements, even if only in whole ligands, so a solid may be favoured within a window too. Of several, the one that gains most for each of its atoms is named, though another may be more stable. All four functionals put every checked deposition from a halide, a carbonyl or RuO4 too far uphill, by about half of its enthalpy's mean size, so a lack of growth, or etching, may be false even where they agree.", "doubt": "The precursor's carbon has no sink in the model's main runs, so any that stays shuts the face, and limits the growth by assumption. A lack of deposition by the precursor alone, or a window's upper end, is therefore no sign that it's stable. In the other limit, if its carbon can also become graphite with no barrier, which may be too easy, the precursor alone first goes on depositing at 500 °C in rev-vdW-DF2. Only bare C atoms and chains become graphite, so any other fragments can jam the face, and delay that by over 100 K.", "rev-vdW-DF2": {"outcomes": {"50 to 650 °C": "no growth of ZrSi2, with solid SiC favoured"}, "°C": [100, 150, 200, 250, 300, 350, 400], "Zr in a cycle": [0, 0, 0, 0, 0, 0, 0], "Si in a cycle": [0, 0, 0, 0, 0, 0, 0], "Zr from the precursor alone, with no sink for its carbon": [0, 0, 0, 0, 0, 0, 0], "Zr from the precursor alone, if its residues can form solids, and its carbon graphite, with no barrier": [0, 0, 0, 0, 0, 0, 0], "still_changing_in_the_last_cycle": "450 to 475 and 600 to 625 °C", "C left in broken ligands by its first dose": [1.3, 9.0, 14, 18, 18, 17, 16], "at_400_°C_where_the_cycles_give_no_growth": {"left_on_each_nm2": {"Si*": 16, "CCC*": 1.7, "O*": 1.4, "Zr(cyclo[C(CH2)CHCHCHCH])*": 1.3}, "most_limiting_step": "The face is still slowly filling with O, of which the doses remove less than they bring."}}, "r²SCAN+rVV10": {"outcomes": {"50 to 650 °C": "no growth of ZrSi2, with solid SiC favoured"}, "°C": [100, 150, 200, 250, 300, 350, 400], "Zr in a cycle": [0, 0, 0, 0, 0, 0, 0], "Si in a cycle": [0, 0, 0, 0, 0, 0, 0], "Zr from the precursor alone, with no sink for its carbon": [0, 0, 0, 0, 0, 0, 0], "Zr from the precursor alone, if its residues can form solids, and its carbon graphite, with no barrier": [0, 0, 0, 0, 0, 0, 0], "still_changing_in_the_last_cycle": "525 °C", "C left in broken ligands by its first dose": [1.5, 5.4, 16, 15, 16, 18, 17], "at_400_°C_where_the_cycles_give_no_growth": {"left_on_each_nm2": {"Si*": 16, "Zr(cyclo[C(CH2)CHCHCHCH])*": 1.6, "O*": 1.1, "CCC*": 0.89}, "most_limiting_step": "Zr(cyclo[C(CH2)CHCHCHCH])* → Zr* + cyclo[C(CH2)CHCHCHCH]*, in the dose and purge of SiH4. Its barrier on the bare face is 2.57 eV. Made ten times faster both ways, it raises the growth a few cycles later from 7.6e-05 to 0.00075, the most of 15 tried that pile up no residue. Over the last 20 of 200 more cycles the mean growth is 0.00071 with that haste, and 7.5e-05 without. It makes a bare adatom, which real growth may not need."}}, "optB88-vdW": {"outcomes": {"50 °C": "no growth of ZrSi2, with solid ZrO2 favoured", "75 to 650 °C": "no growth of ZrSi2, with solid SiC favoured"}, "°C": [100, 150, 200, 250, 300, 350, 400], "Zr in a cycle": [0, 0, 0, 0, 0, 0, 0], "Si in a cycle": [0, 0, 0, 0, 0, 0, 0], "Zr from the precursor alone, with no sink for its carbon": [0, 0, 0, 0, 0, 0, 0], "Zr from the precursor alone, if its residues can form solids, and its carbon graphite, with no barrier": [0, 0, 0, 0, 0, 0, 0], "still_changing_in_the_last_cycle": "475 and 600 to 625 °C", "C left in broken ligands by its first dose": [1.5, 8.6, 17, 20, 18, 16, 16], "at_400_°C_where_the_cycles_give_no_growth": {"left_on_each_nm2": {"Si*": 16, "CCC*": 1.7, "O*": 1.6, "Zr(cyclo[C(CH2)CHCHCHCH])*": 1.4}, "most_limiting_step": "The face is still slowly filling with O, of which the doses remove less than they bring."}}, "RPBE": {"outcomes": {"50 to 275 °C": "no growth of ZrSi2", "300 to 575 °C": "no growth of ZrSi2, with solid SiC favoured", "600 to 650 °C": "no growth of ZrSi2"}, "°C": [100, 150, 200, 250, 300, 350, 400], "Zr in a cycle": [0, 0, 0, 0, 0, 0, 0], "Si in a cycle": [0, 0, 0, 0, 0.0059, 0.015, 0.025], "Zr from the precursor alone, with no sink for its carbon": [0, 0, 0, 0, 0, 0, 0], "Zr from the precursor alone, if its residues can form solids, and its carbon graphite, with no barrier": [0, 0, 0, 0, 0, 0, 0], "still_changing_in_the_last_cycle": "400 to 425 °C", "C left in broken ligands by its first dose": [0, 0, 0, 0.0093, 0.015, 0.02, 0.027], "at_400_°C_where_the_cycles_give_no_growth": {"left_on_each_nm2": {"Si*": 6.6, "C*": 0.4, "Zr(cyclo[C(CH2)CHCHCHCH])*": 0.2, "O*": 0.2}, "most_limiting_step": "The face is still slowly filling with C, of which the doses remove less than they bring."}}, "rev-vdW-DF2, if every adsorbate crowds every other": {"50 °C": "no growth of ZrSi2, with solid SiC favoured", "75 to 100 °C": "no growth of ZrSi2, with solid ZrO2 favoured", "125 °C": "no growth of ZrSi2, with solid SiC favoured", "150 to 200 °C": "no growth of ZrSi2, with solid ZrO2 favoured", "225 to 425 °C": "no growth of ZrSi2, with solid C favoured", "450 °C": "no growth of ZrSi2, with solid SiC favoured", "475 to 650 °C": "no growth of ZrSi2"}}, "one_simulated_cycle": {"about": "Cycle 100 of rev-vdW-DF2's simulation at 400 °C, on each nm². Only the largest amounts are given.", "doses": [{"dose": "Zr(CH3O)(MeCp)2(CH3)", "gases_given_off_less_taken_up": {}, "left_after_its_purge": {"Si*": 16, "CCC*": 1.7, "O*": 1.4, "Zr(cyclo[C(CH2)CHCHCHCH])*": 1.3, "cyclo[CCCHCHCH]*": 0.53}, "change_in_solids": {}}, {"dose": "SiH4", "gases_given_off_less_taken_up": {"H2(g)": 0.0071}, "left_after_its_purge": {"Si*": 16, "CCC*": 1.7, "O*": 1.4, "Zr(cyclo[C(CH2)CHCHCHCH])*": 1.3, "cyclo[CCCHCHCH]*": 0.52}, "change_in_solids": {}}]}, "simulated_window_up_to_400_°C": {"rev-vdW-DF2": "none", "r²SCAN+rVV10": "none", "optB88-vdW": "none", "RPBE": "none", "agreement": "No functional has one.", "rev-vdW-DF2, if every adsorbate crowds every other": "none", "rev-vdW-DF2, if the steps whose tops weren't found have no barrier": "none"}}